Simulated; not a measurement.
{"formula": "CsI3", "space_group": "Pnma", "property": "electronic permittivity and Born charges", "method": {"name": "HSE06 perturbation theory, with the ions held, on the structure from r²SCAN+rVV10", "program": "dft", "known_error": "In our tests of HSE06 on 19 crystals without moments, the electronic permittivity was typically 2% from the measured one, and at worst 35% too low."}, "notes": ["The indices and the reflectance, at normal incidence, hold well below the gap and above the vibrations, and the polarisability is by Clausius and Mossotti's relation. A single permittivity is a mean over directions, and the single index and the reflectance follow from the mean electronic permittivity. The principal indices are listed lowest first, and the birefringence is their spread.", "Tensors have x along a and y in the plane of a and b, and a Born tensor is that of the atom at its site's listed position, with a row for each direction of the field. An element's sites are numbered in the structure's order.", "The structure's stability wasn't tested in HSE06.", "The values leave out spin–orbit coupling.", "The remaining notes are on the crystal's structure and ground state.", "The gap of a halide in r²SCAN+rVV10 is typically 25 to 35% too narrow, by our tests.", "With spin–orbit coupling a gap in r²SCAN+rVV10 is usually too narrow, so it needn't be nearer the real one than the gap without."], "structure": {"cell": {"a": 10.94, "b": 6.756, "c": 10.054}, "sites": [["Cs", "4c", 0.1724, 0.25, 0.0316], ["I", "4c", 0.1246, 0.25, 0.5486], ["I", "4c", 0.3368, 0.25, 0.3562], ["I", "4c", 0.4274, 0.25, 0.7613]], "relaxed_in": "r²SCAN+rVV10", "starting_structure": "a measured one from the Crystallography Open Database"}, "values": {"electronic_permittivity": 4.18, "refractive_index": 2.05, "principal_refractive_indices": [1.728, 2.113, 2.258], "birefringence": 0.53, "reflectance_below_the_gap": 0.118, "electronic_polarisability_Å3_per_formula_unit": 22.8, "electronic_permittivity_tensor": [[5.1, 0, 0], [0, 2.99, 0], [0, 0, 4.46]], "born_charges_e": [{"site": "Cs", "mean": 1.37, "tensor": [[1.36, 0, -0.65], [0, 1.39, 0], [0.34, 0, 1.36]]}, {"site": "I1", "mean": 0.95, "tensor": [[1.8, 0, -2.27], [0, -0.36, 0], [-2.27, 0, 1.41]]}, {"site": "I2", "mean": -1.36, "tensor": [[-1.94, 0, 0.76], [0, -0.62, 0], [1.0, 0, -1.54]]}, {"site": "I3", "mean": -0.95, "tensor": [[-1.22, 0, -0.58], [0, -0.41, 0], [-0.5, 0, -1.23]]}]}, "ground_state": {"method": "r²SCAN+rVV10", "program": "dft", "energy_above_hull_meV_per_atom": 0, "magnetic_order": "none"}, "run_times": {"this_property": ["HSE06 single point (16 atoms, 8 k-points): 28 s on 16 vCPUs (AMD EPYC).", "HSE06 DFPT permittivity and Born charges with their ground state (16 atoms, 8 k-points, further k-points of its own for the field's response): 1.9 min on 32 vCPUs (Intel Xeon).", "Together these used 69 vCPU-minutes."]}}